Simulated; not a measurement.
{"formula": "C28H22CuN8O6", "space_group": "P-1", "property": "orbital make-up of the electronic states", "method": {"name": "r²SCAN+rVV10, with Löwdin's projections of the states", "program": "our DFT code", "known_error": "In our tests on 61 crystals, our DFT code and VASP agreed within 0.05 eV on a centre and 1 point on a share nine times in ten, but another choice of orbitals often changes a share by 10 to 60% of itself, and typically moves a centre by 0.1 eV, or by 0.3 for an early metal's d and 0.7 for a metal's p."}, "notes": ["Our DFT code projects the states on free atoms' orbitals, made orthogonal by Löwdin's method, and our own script averages over energy, so counts and shares are approximate.", "A shell's centre is the mean energy of the middle 80% of its filled states, over all its element's atoms, and its marks are the means around their 10% and 90% points. Its count includes its share of the bonds, so a formally empty shell has one too.", "Energies are from the valence-band top, and states are counted down to −12 eV. A shell may have gaps between its marks, so its centre is a mean and needn't be a level. Weight in a distant band can pull a mark far out, and the centre too.", "The shares of the highest filled and the lowest empty state are means over any states that are degenerate with them. Those within 0.3 eV can differ, since a flatter band nearby can outweigh that state.", "The rest of the states lies in shells that aren't named, such as most elements' outer s, or in no orbital, as between the atoms. Most metals' empty p shells aren't projected on, so their neighbours' counts and shares take in part of that weight.", "The remaining notes are on the crystal's structure and ground state.", "r²SCAN binds monovalent Cu in oxides too weakly against divalent Cu and the metal, by about 0.1 eV for each Cu atom in our test against measurement. So it makes Cu₂O unstable against CuO and Cu, though the real one is stable.", "Without a U, the gap in r²SCAN+rVV10 of a compound with moments on an open d shell can be several times too narrow.", "r²SCAN+rVV10 can choose the wrong magnetic order, or give one to a crystal that really has none."], "caution": "Some of these results are doubtful; see the notes after them.", "values": {"filled_shells": {"Cu 3d": {"electrons_per_atom": 9.3, "centre_eV": -2.33, "lower_mark_eV": -4.4, "upper_mark_eV": -1.3}, "C 2p": {"electrons_per_atom": 2.7, "centre_eV": -5.19, "lower_mark_eV": -10.2, "upper_mark_eV": -1.3}, "O 2p": {"electrons_per_atom": 4.8, "centre_eV": -3.84, "lower_mark_eV": -7.8, "upper_mark_eV": -1.3}, "N 2p": {"electrons_per_atom": 3.6, "centre_eV": -4.68, "lower_mark_eV": -10.2, "upper_mark_eV": -1.1}, "H 1s": {"electrons_per_atom": 0.6, "centre_eV": -6.36, "lower_mark_eV": -10.2, "upper_mark_eV": -3.3}}, "shares_within_0.3_eV_of_the_valence_band_top_percent": {"C 2p": 46, "N 2p": 28, "O 2p": 12, "Cu 3d": 10, "H 1s": 1, "the rest": 4}, "shares_within_0.3_eV_of_the_conduction_band_bottom_percent": {"Cu 3d": 56, "O 2p": 17, "N 2p": 13, "C 2p": 4, "H 1s": 1, "the rest": 9}, "shares_of_the_highest_filled_state_percent": {"C 2p": 32, "N 2p": 25, "O 2p": 20, "Cu 3d": 17, "H 1s": 1, "the rest": 5}, "shares_of_the_lowest_empty_state_percent": {"Cu 3d": 56, "O 2p": 17, "N 2p": 13, "C 2p": 4, "H 1s": 1, "the rest": 9}, "other_spins_edge_below_the_valence_band_top_eV": 0.07, "other_spins_edge_above_the_conduction_band_bottom_eV": 1.23, "top_and_bottom_have_opposite_spins": true}, "structure": {"cell": {"a": 6.569, "b": 8.713, "c": 10.794, "alpha": 99.99, "beta": 97.33, "gamma": 93.04}, "sites": [["Cu", "1a", 0, 0, 0], ["C", "2i", 0.0975, 0.6912, 0.3893], ["C", "2i", 0.1077, 0.1552, 0.2631], ["C", "2i", 0.1187, 0.2959, 0.4821], ["C", "2i", 0.22, 0.2475, 0.3709], ["C", "2i", 0.2324, 0.2099, 0.8869], ["C", "2i", 0.2727, 0.7146, 0.3234], ["C", "2i", 0.3151, 0.5996, 0.2248], ["C", "2i", 0.3874, 0.152, 0.1538], ["C", "2i", 0.395, 0.237, 0.8068], ["C", "2i", 0.4026, 0.852, 0.3593], ["C", "2i", 0.4252, 0.2937, 0.3669], ["C", "2i", 0.4329, 0.1236, 0.7054], ["C", "2i", 0.481, 0.6233, 0.1619], ["C", "2i", 0.5089, 0.244, 0.2569], ["O", "2i", 0.1374, 0.6179, 0.8941], ["O", "2i", 0.1612, 0.3232, 0.9506], ["O", "2i", 0.1828, 0.0665, 0.8897], ["N", "2i", 0.0548, 0.4234, 0.653], ["N", "2i", 0.0609, 0.7743, 0.4986], ["N", "2i", 0.1884, 0.1096, 0.156], ["N", "2i", 0.1946, 0.4172, 0.5723], ["H", "2i", 0.0518, 0.8819, 0.7377], ["H", "2i", 0.034, 0.6581, 0.9465], ["H", "2i", 0.0759, 0.5045, 0.7364], ["H", "2i", 0.1688, 0.5207, 0.9243], ["H", "2i", 0.2195, 0.491, 0.1969], ["H", "2i", 0.333, 0.0169, 0.6772], ["H", "2i", 0.333, 0.7232, 0.7512], ["H", "2i", 0.3691, 0.9396, 0.4367], ["H", "2i", 0.4495, 0.1113, 0.0669], ["H", "2i", 0.4865, 0.4678, 0.9127], ["H", "2i", 0.5174, 0.3676, 0.4476]], "relaxed_in": "r²SCAN+rVV10", "starting_structure": "a measured one from the Crystallography Open Database"}, "ground_state": {"method": "r²SCAN+rVV10", "program": "our DFT code", "energy_above_hull_meV_per_atom": 209, "magnetic_order": "ferromagnetic", "kind_of_order_is_decided_in_this_method": false}, "notes_on_the_results": {"notes": ["What a shell has below the lowest energy that is counted, as in the 2s bands of N, O and F, is left out, so its count can be short. That limit may run through a band here, so the marks and centres of C 2p, N 2p and H 1s may depend on it.", "The remaining notes are on the crystal's structure and ground state.", "Its volume ends 8% smaller than in the measured structure from which it began. The calculation leaves out thermal and zero-point expansion.", "The magnetic order is undecided, since the lowest states are too close to rank with confidence."]}, "run_times": {"this_property": ["Our DFT code, r²SCAN+rVV10 single point with density of states (65 atoms, 36 k-points, 378-point k-mesh for the density of states, spin-polarised): 5.8 min on 16 vCPUs (AMD EPYC)."]}}